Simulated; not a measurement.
{"formula": "MnIn2Cl4", "space_group": "Pbam", "property": "magnetic ordering temperature, exchange couplings and magnons", "method": {"name": "r²SCAN+U+rVV10 (U = 1.7 eV on Mn) fit to collinear orders' energies, with a classical Monte Carlo", "program": "The DFT code and UppASD 6.0.2", "known_error": "On oxides and fluorides with a U it was mostly too low, and came within a quarter of the measured ordering temperature for 7 of 9 in our first test but only 1 of 11 in a second, where it gave 0.1 to 2 times the measured one, and it was far too high for a ferromagnetic iodide."}, "notes": ["These values belong to the calculated collinear order, which may well not be the real one, and another order would have others.", "The couplings are from the energies of collinear orders, with the relaxed crystal held. 9 runs were made, in cells of up to 28 atoms. The k-meshes have 15 to 24 points.", "The Curie–Weiss temperature is much rougher than an ordering temperature, and can have the wrong sign where couplings compete.", "With the same couplings, quantum spins S would have mean-field and Curie–Weiss temperatures (S + 1)/S times as large as these classical ones.", "With a U the couplings and magnons may still be too strong. Classical spins order too low, which can hide that in the temperature.", "The remaining notes are on the crystal's structure and ground state.", "In our tests on five chlorides and bromides, the gap in r²SCAN with a U was up to 1.5 eV too narrow.", "r²SCAN+U+rVV10 can choose the wrong magnetic order, or give one to a crystal that really has none."], "caution": "Some of these results are doubtful; see the notes after them.", "structure": {"cell": {"a": 8.559, "b": 11.319, "c": 3.797}, "sites": [["Mn", "2a", 0, 0, 0], ["In", "4h", 0.0699, 0.332, 0.5], ["Cl", "4g", 0.1451, 0.8083, 0], ["Cl", "4h", 0.1713, 0.0808, 0.5]], "relaxed_in": "r²SCAN+U+rVV10 (U = 1.7 eV on Mn)", "starting_structure": "a calculated one from the Alexandria database"}, "values": {"neel_temperature_K": null}, "ground_state": {"method": "r²SCAN+U+rVV10", "program": "dft", "energy_above_hull_meV_per_atom": 8, "magnetic_order": "antiferromagnetic"}, "notes_on_the_results": {"notes": ["The fit is too poor for any of the figures below to be given as a value. Such a misfit comes from couplings of more than two spins, from orbitals that are filled differently in different orders, or from longer couplings than could be fitted.", "They are fitted to E = −Σ J e·e over pairs of unit vectors, so a positive J favours parallel spins. There are 2 couplings, out to 7.1 Å, which take in those of longer bonds. Of the couplings, 1 is too small to tell from none, and taken as none. The model lacks a coupling between spins two steps apart along a row of neighbours, at 7.6 Å, which no order in a merely doubled cell can show. The fit misses the energies by 0.61 meV per spin, where those energies span 1.3 meV per spin. The spins are Mn 5.0 μB, by the orders' net moments.", "The chief couplings in meV, each with the first atom's number of such neighbours: Mn–Mn +0.10 (2 at 3.80 Å).", "All of one atom's couplings add up to: Mn +0.19 meV.", "In the model this order is stable against every small turn, so no spiral, canting or other order lies lower.", "In a classical Monte Carlo (UppASD) it orders at 0.02 K, against 0.75 K in mean field. Its couplings of over a twentieth of the strongest join the spins only into chains. The Monte Carlo's figure then rests on what little holds the order together, and on the shape of the sample that was simulated, so it isn't given as a value. Whether and where the real crystal orders would also depend on quantum fluctuations and on the anisotropy, which is left out. The Curie–Weiss temperature is +0.75 K for these classical spins.", "Magnons, by UppASD's linear spin-wave theory without anisotropy: their band is 0.16 meV wide, and a softer mode lies below the long waves, so no speed is given for them."]}, "run_times": {"this_property": ["r²SCAN+U+rVV10 single point, 2 runs (14 atoms, 24 k-points, spin-polarised): 26 to 27 s each on 4 vCPUs (Intel Xeon).", "r²SCAN+U+rVV10 single point, 7 runs (28 atoms, spin-polarised): from 13 s (15 k-points) to 21 s (18 k-points) on 16 vCPUs (Intel Xeon), summing to 1.9 min.", "UppASD, classical Heisenberg Monte Carlo temperature scan with the model's ground state and spin waves (2 spins and 2 couplings per cell, supercells of some thousands of spins): 23 s on 16 vCPUs (Intel Xeon).", "Together these used 39 vCPU-minutes."]}}